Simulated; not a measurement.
{"series": "Single impacts of Ar on β-Si₃N₄(0001) with 6.0 NH₂ and 6.0 NH per nm², after adding 2.7 HCl per nm², along the normal, aimed at a point 0.1 Å from the highest Si atom", "what_changes": "the impact's energy", "about": "These values are gathered from the members' own records, and the series may have further members that aren't given here. A pair of members is compared in the methods that have both. The methods disagree on it if two put it in opposite orders, each by more than any stated margin, and it's otherwise too close to tell if one is within that margin. Signs are counted likewise. A percentage is null where the mean size is within the margin. Agreement between methods doesn't show that they're right.", "quantities": [{"quantity": "the projectile's greatest depth beneath the host's highest atom, in Å", "methods_and_checks": ["Each value is from one trajectory of a neutral atom into a slab at rest, by Born–Oppenheimer dynamics in VASP in the functional that is named. It hasn't been checked against measurements."], "members": [{"member": "25 eV", "note": "Its own record lists a doubt.", "r²SCAN": 0.63}, {"member": "50 eV", "note": "Its own record lists a doubt.", "r²SCAN": 5.93}]}, {"quantity": "the greatest kinetic energy of any of the slab's atoms, in eV", "methods_and_checks": ["Each value is from one trajectory of a neutral atom into a slab at rest, by Born–Oppenheimer dynamics in VASP in the functional that is named. It hasn't been checked against measurements."], "members": [{"member": "25 eV", "note": "Its own record lists a doubt.", "r²SCAN": 5.32}, {"member": "50 eV", "note": "Its own record lists a doubt.", "r²SCAN": 12.07}]}, {"quantity": "the potential energy at the step with the greatest force on the projectile, in eV", "methods_and_checks": ["Single points in VASP on structures from one r²SCAN trajectory for each member, counted from the slab at rest and the projectile far away. All the methods share those structures, and what an impact leaves is partly chance, so their agreement doesn't make a jump between members a trend. No such energy has been checked against a measurement."], "members": [{"member": "25 eV", "note": "Its own record lists a doubt.", "r²SCAN": 8.19, "r²SCAN+rVV10": 8.01, "PBEsol": 7.72, "RPBE": 8.78}, {"member": "50 eV", "note": "Its own record lists a doubt.", "r²SCAN": 15.01, "r²SCAN+rVV10": 14.83, "PBEsol": 14.04, "RPBE": 15.36}], "agreement": {"margin": 0.2, "all methods": {"on_each_member's_sign": {"agree": 2, "disagree": 0}, "on_each_pair's_order": {"agree": 1, "disagree": 0}}, "r²SCAN+rVV10 against r²SCAN": {"on_each_member's_sign": {"agree": 2, "disagree": 0}, "on_each_pair's_order": {"agree": 1, "disagree": 0}, "mean_difference": -0.18, "mean_absolute_difference_as_percent_of_the_mean_size": 1.6, "mean_absolute_difference_in_changes_between_members_as_percent_of_their_mean_size": 0.0}, "PBEsol against r²SCAN": {"on_each_member's_sign": {"agree": 2, "disagree": 0}, "on_each_pair's_order": {"agree": 1, "disagree": 0}, "mean_difference": -0.72, "mean_absolute_difference_as_percent_of_the_mean_size": 6.2, "mean_absolute_difference_in_changes_between_members_as_percent_of_their_mean_size": 7.3}, "RPBE against r²SCAN": {"on_each_member's_sign": {"agree": 2, "disagree": 0}, "on_each_pair's_order": {"agree": 1, "disagree": 0}, "mean_difference": 0.47, "mean_absolute_difference_as_percent_of_the_mean_size": 4.1, "mean_absolute_difference_in_changes_between_members_as_percent_of_their_mean_size": 3.5}}}]}